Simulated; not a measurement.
{"formula": "LaFeNiP2", "space_group": "I-4m2", "property": "magnetocrystalline anisotropy and orbital moments", "method": {"name": "r²SCAN with spin–orbit coupling, in the projected form, by second variation, summed by tetrahedra", "program": "dft", "known_error": "On 20 ferromagnetic metals in our tests, given their measured structures and orders, it had the measured easy direction for 16 and the anisotropy constant within a factor of two for 10, but another order can reverse its sign. r²SCAN has no unique form for spins that can tilt. On 60 random magnets with small cells, in the DFT code but with smearing, older PAW data and coarser k-meshes, the spin–orbit part in its multicollinear form, which we trust less, differed from the projected form's by a median of 21%, and had the other sign for 6. In the projected form, second variation came within 10% of self-consistent runs for 56 of the 58 of those that had both."}, "notes": ["In the calculated order, spins are opposed in all of the Fe–Fe pairs at 3.85 Å and in none at 5.45 Å. The real crystal's pattern can be another.", "The anisotropy is for 0 K, and includes the dipolar energy. We haven't tested the orbital moments against measurements.", "The remaining notes are on the crystal's structure and ground state.", "r²SCAN can give a metal moments that are too large, or that the real one lacks, and can choose the wrong order."], "structure": {"cell": {"a": 3.853, "c": 11.108}, "sites": [["La", "2a", 0, 0, 0], ["Fe", "2c", 0, 0.5, 0.25], ["Ni", "2d", 0, 0.5, 0.75], ["P", "4e", 0, 0, 0.3546]], "relaxed_in": "r²SCAN", "starting_structure": "a calculated one from the Alexandria database"}, "values": {"anisotropy_constant_MJ_per_m3": 0.21, "anisotropy_energy_meV_per_magnetic_atom": 0.11, "easy_axis": "[110]", "hard_axis": "c", "direction_is_clear_of_the_k_point_error": true, "orbital_moments_μB": {"spins along [110]": {"Fe": 0.048, "Ni": -0.001}, "spins along [1 −1 0]": {"Fe": 0.045, "Ni": 0.005}}}, "ground_state": {"method": "r²SCAN", "program": "dft", "energy_above_hull_meV_per_atom": 0, "magnetic_order": "antiferromagnetic"}, "notes_on_the_results": {"notes": ["Spin–orbit coupling is added to the collinear state by second variation. In r²SCAN the spin moments within atomic spheres are Fe ±2.27 μB.", "The easiest direction is [110]. Spins along [1 −1 0] cost 0.108 meV per magnetic atom more, and along c, the hardest, 0.392. The barrier between the first two is K = 0.209 MJ/m³, to within about 0.046 from the k-points and how they are summed. The order has less symmetry than the crystal, and this is for the domain whose spins are reversed by the shortest step along [1 −1 1] and kept by that along [111].", "In meV per magnetic atom, the energy along [1 −1 0] less that along [110] is made of +0.061 from spin–orbit coupling in second variation with smearing, +0.048 from removing the smearing and +0.000 from the dipolar fields between the atoms (without a sample's shape). Half the change in each element's spin–orbit energy is La +0.019, Fe +0.040, Ni +0.009, P −0.008. That splits what two elements cause together equally between them, and would add up to the first part if second order were exact. The shares leave out what removing the smearing adds, so they are at best a rough guide to which element causes the anisotropy.", "Orbital moments are means over a site's atoms, projected on orthogonalised (Löwdin) atomic orbitals, in second variation, and positive where parallel to the atom's spin.", "The dipolar part is summed over the spin density of the run without spin–orbit coupling. It leaves out each atom's field on itself, taking an atom to be all the points that lie nearest to it.", "In its projected form, r²SCAN sees the spin density only along the direction that is being tested, so a tilt of the spins away from that direction has no exchange field.", "The finest k-mesh has 2,400 points. The directions' energies are summed on it by tetrahedra, which have no smearing but converge more slowly with the k-mesh. The density, the spin and orbital moments and the elements' shares have a Gaussian smearing of 0.1 eV. The PAW data and the cutoff, of 561 eV, are the defaults of the DFT code."]}, "run_times": {"this_property": ["r²SCAN single point (10 atoms, 300 k-points, spin-polarised): 50 s on 4 vCPUs (Intel Xeon).", "NumPy and SciPy, dipolar sum over the spin density: 6 s on 4 vCPUs (Intel Xeon).", "r²SCAN single point with force-theorem magnetic anisotropy, continued from the converged state (10 atoms, 300 k-points, 2,400-point k-mesh for the non-self-consistent bands, spin-polarised): 17 min on 4 vCPUs (Intel Xeon).", "Together these used 71 vCPU-minutes."]}}